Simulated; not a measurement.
{"conductor": "Pt (fcc)", "space_group": "Fm-3m (225)", "shape": "a free-standing (110) film", "atoms_in_the_bare_cut's_repeat": "Pt22", "nominal_thickness_nm_at_PBEsol's_lattice": 3.05, "series": ["The (110) films of Pt (fcc)", "Conductors' bare films of about 3 nm in thickness"], "about": "The ballistic conductance counts the channels that are open along the current, with the atoms at rest. It's the most that this perfect periodic structure could pass, with ideal contacts, and isn't a resistivity: a real line conducts far less once it's longer than a mean free path, and roughness can scatter its surface's states most.", "method": "Plane-wave PAW DFT in VASP, in PBEsol, r²SCAN, RPBE and PBEsol+SOC, at 450 eV, with the datasets Pt, about 15 Å of vacuum and no dipole correction. The structure is PBEsol's, and in r²SCAN and RPBE it's scaled evenly to that method's own bulk volume, without being relaxed again. PBEsol+SOC adds spin–orbit coupling to PBEsol's converged potential, without further self-consistency. The self-consistent run, which gives the work function, has a Gaussian smearing of 0.06 eV, and k-points that span 60 Å or more. In its fixed potential we took the bands and their slopes at 204 k-points in PBEsol. Our own script then continued each level linearly across its cell of that mesh, found the chemical potential at 300 K, and averaged the number of open channels over the electrons' energies. The bulk's values are calculated likewise, along the same direction. The nominal thickness is that of a layer that holds the conductor's atoms at the bulk's mean volume for an atom. The excess energy is at 0 K, over as much of the bulk crystal as its atoms make. 1 fΩ m² is 10⁻¹⁵ Ω m², and one quantum is 77.5 µS.", "structure_found_by": "It's a flat cut through the crystal. It keeps PBEsol's bulk lattice along its plane, in the shortest repeat. PBEsol relaxed all its atoms, both as cut and from a shaken start with no symmetry. The shaken one ended no lower, to within 7 meV, so PBEsol then relaxed the other. Longer repeats and other packings weren't searched, so it needn't be the lowest form, and a real film might reconstruct or break up. PBEsol's relaxation has 0.1 eV of smearing, and k-points that span 40 Å or more. With those it also tried a start with parallel moments and one with mixed signs. No moment of 0.1 μB stayed that lowers the cell by 3 meV, so the final runs start with no spin.", "tests": "Our sums gave free electrons' exact conductance within 1% in one, two and three dimensions, but they can miscount at a node or a small gap, usually upwards, unless the mesh there is very fine. Several metals' bulk conductances are within about 1% of those that a second code, our DFT code, gave by another method, and CoSi's and CuAl2's within 3%. A finer mesh moved most tested bulks' by at most about 1%. In seven films, of Cu, Ru, Mo, NiAl, MoP, CoSi and NbAs, a cutoff of 600 eV, 5 Å more vacuum, denser k-points or a finer mesh for the bands moved r²SCAN's conductance by at most 1.1%, its excess energy by 0.4% and its work function by 0.03 eV (0.7%). ", "lab_check": "The conductance hasn't been checked against measurements. The work functions missed our check, on 24 clean faces of ten elements, in films of 1.5 nm or more, against Derry, Kern and Worth's recommended values (as arXiv:1902.07811 quotes them). On average r²SCAN's were 0.28 eV (5.9%) off, PBEsol's 0.20 eV (4.2%) and RPBE's 0.41 eV (8.7%), mostly too low, where our mark was 5%. Their changes between faces were 38 to 43% off, against a mark of 35%, though about 89% had the right sign.", "results": {"PBEsol": {"ballistic_conductance_along": {"[1-10]": {"in_quanta_of_2e2_over_h_per_nm_of_width": 75.0, "per_area_of_the_cross_section_per_fOhm_m2": 1.91, "the_bulk's_per_fOhm_m2": 2.14, "over_the_bulk's": 0.892, "quanta_with_the_chemical_potential_shifted_by_eV": {"-0.2": 70.8, "-0.1": 76.2, "+0.1": 65.6, "+0.2": 55.0}, "conductivity_over_the_bulk's_if_all_states_had_one_lifetime": 0.764}, "[001]": {"in_quanta_of_2e2_over_h_per_nm_of_width": 68.1, "per_area_of_the_cross_section_per_fOhm_m2": 1.73, "the_bulk's_per_fOhm_m2": 2.19, "over_the_bulk's": 0.792, "quanta_with_the_chemical_potential_shifted_by_eV": {"-0.2": 67.0, "-0.1": 70.9, "+0.1": 58.0, "+0.2": 47.3}, "conductivity_over_the_bulk's_if_all_states_had_one_lifetime": 0.608}}, "density_of_states_at_the_chemical_potential_per_eV_and_atom_of_the_conductor": 2.05, "the_bulk's_density_of_states": 2.0, "work_function_eV": 5.41, "excess_energy_eV_per_atom": 0.141, "excess_energy_per_nominal_surface_J_m2": 2.29}, "r²SCAN": {"lengths_scaled_by": 1.0068, "ballistic_conductance_along": {"[1-10]": {"in_quanta_of_2e2_over_h_per_nm_of_width": 72.1, "per_area_of_the_cross_section_per_fOhm_m2": 1.82, "the_bulk's_per_fOhm_m2": 2.03, "over_the_bulk's": 0.896, "quanta_with_the_chemical_potential_shifted_by_eV": {"-0.2": 70.8, "-0.1": 75.2, "+0.1": 63.6, "+0.2": 53.8}, "conductivity_over_the_bulk's_if_all_states_had_one_lifetime": 0.767}, "[001]": {"in_quanta_of_2e2_over_h_per_nm_of_width": 63.9, "per_area_of_the_cross_section_per_fOhm_m2": 1.61, "the_bulk's_per_fOhm_m2": 2.07, "over_the_bulk's": 0.781, "quanta_with_the_chemical_potential_shifted_by_eV": {"-0.2": 66.7, "-0.1": 69.2, "+0.1": 54.4, "+0.2": 44.7}, "conductivity_over_the_bulk's_if_all_states_had_one_lifetime": 0.589}}, "density_of_states_at_the_chemical_potential_per_eV_and_atom_of_the_conductor": 2.0, "the_bulk's_density_of_states": 1.97, "work_function_eV": 5.34, "excess_energy_eV_per_atom": 0.129, "excess_energy_per_nominal_surface_J_m2": 2.07}, "RPBE": {"lengths_scaled_by": 1.0189, "ballistic_conductance_along": {"[1-10]": {"in_quanta_of_2e2_over_h_per_nm_of_width": 73.2, "per_area_of_the_cross_section_per_fOhm_m2": 1.83, "the_bulk's_per_fOhm_m2": 2.01, "over_the_bulk's": 0.909, "quanta_with_the_chemical_potential_shifted_by_eV": {"-0.2": 70.2, "-0.1": 74.3, "+0.1": 62.1, "+0.2": 52.1}, "conductivity_over_the_bulk's_if_all_states_had_one_lifetime": 0.752}, "[001]": {"in_quanta_of_2e2_over_h_per_nm_of_width": 63.8, "per_area_of_the_cross_section_per_fOhm_m2": 1.59, "the_bulk's_per_fOhm_m2": 2.06, "over_the_bulk's": 0.773, "quanta_with_the_chemical_potential_shifted_by_eV": {"-0.2": 66.8, "-0.1": 68.3, "+0.1": 53.1, "+0.2": 42.8}, "conductivity_over_the_bulk's_if_all_states_had_one_lifetime": 0.576}}, "density_of_states_at_the_chemical_potential_per_eV_and_atom_of_the_conductor": 2.27, "the_bulk's_density_of_states": 2.21, "work_function_eV": 5.15, "excess_energy_eV_per_atom": 0.103, "excess_energy_per_nominal_surface_J_m2": 1.62}, "PBEsol+SOC": {"ballistic_conductance_along": {"[1-10]": {"in_quanta_of_2e2_over_h_per_nm_of_width": 55.6, "per_area_of_the_cross_section_per_fOhm_m2": 1.41, "the_bulk's_per_fOhm_m2": 1.76, "over_the_bulk's": 0.803, "quanta_with_the_chemical_potential_shifted_by_eV": {"-0.2": 56.7, "-0.1": 57.4, "+0.1": 49.4, "+0.2": 46.3}, "conductivity_over_the_bulk's_if_all_states_had_one_lifetime": 0.627}, "[001]": {"in_quanta_of_2e2_over_h_per_nm_of_width": 41.1, "per_area_of_the_cross_section_per_fOhm_m2": 1.05, "the_bulk's_per_fOhm_m2": 1.76, "over_the_bulk's": 0.594, "quanta_with_the_chemical_potential_shifted_by_eV": {"-0.2": 43.1, "-0.1": 44.2, "+0.1": 38.8, "+0.2": 37.4}, "conductivity_over_the_bulk's_if_all_states_had_one_lifetime": 0.336}}, "density_of_states_at_the_chemical_potential_per_eV_and_atom_of_the_conductor": 1.8, "the_bulk's_density_of_states": 1.74}}, "agreement_on_the_conductance_per_area": {"[1-10]": {"range_across_methods_as_percent_of_their_mean": 28, "it_is": "below the bulk's in every method"}, "[001]": {"range_across_methods_as_percent_of_their_mean": 46, "it_is": "below the bulk's in every method"}}, "inside_the_film": {"about": "In PBEsol. The shares of the conductance along [1-10] weigh each state by its projections on the atoms' spheres, which favour d orbitals.", "layers": 22, "spacings_of_the_top_layers_in_the_bulk_and_here_A": [[1.385, 1.171], [1.385, 1.497], [1.385, 1.354]], "percent_of_the_conductance_by_layer_from_the_top": [["Pt", 5.2], ["Pt", 4.7], ["Pt", 4.3], ["Pt", 4.4], ["Pt", 4.1], ["Pt", 4.6], ["Pt", 4.5], ["Pt", 4.5], ["Pt", 4.5], ["Pt", 4.4], ["Pt", 4.6], ["Pt", 4.6], ["Pt", 4.4], ["Pt", 4.5], ["Pt", 4.5], ["Pt", 4.5], ["Pt", 4.6], ["Pt", 4.1], ["Pt", 4.4], ["Pt", 4.3], ["Pt", 4.7], ["Pt", 5.2]], "surface_states": {"about": "States with over three quarters of their weight within 5 Å of the outermost atoms. We haven't tested which of them are topological.", "percent_of_the_conductance": 4, "percent_of_the_atoms_that_lie_there": 36}}, "structure_in_PBEsol": {"repeat_A": [[2.7698, 0.0, 0.0], [0.0, 3.9171, 0.0]], "currents'_directions": {"[1-10]": [1.0, 0.0, 0.0], "[001]": [0.0, 1.0, 0.0]}, "atoms_A": [["Pt", 1.385, 1.959, 7.635], ["Pt", 0.0, 0.0, 8.806], ["Pt", 1.385, 1.959, 10.303], ["Pt", 0.0, 0.0, 11.657], ["Pt", 1.385, 1.959, 13.041], ["Pt", 0.0, 0.0, 14.431], ["Pt", 1.385, 1.959, 15.808], ["Pt", 0.0, 0.0, 17.198], ["Pt", 1.385, 1.959, 18.583], ["Pt", 0.0, 0.0, 19.969], ["Pt", 1.385, 1.959, 21.358], ["Pt", 0.0, 0.0, 22.742], ["Pt", 1.385, 1.959, 24.131], ["Pt", 0.0, 0.0, 25.517], ["Pt", 1.385, 1.959, 26.902], ["Pt", 0.0, 0.0, 28.292], ["Pt", 1.385, 1.959, 29.669], ["Pt", 0.0, 0.0, 31.059], ["Pt", 1.385, 1.959, 32.443], ["Pt", 0.0, 0.0, 33.797], ["Pt", 1.385, 1.959, 35.294], ["Pt", 0.0, 0.0, 36.465]]}, "run_times": ["PBEsol relaxation of a bulk crystal, in VASP, 2 runs (1 atoms): 8 to 11 s each on 16 vCPUs (AMD EPYC).", "PBEsol bands of a bulk crystal, in VASP (1 atoms): 111 s on 16 vCPUs (AMD EPYC).", "r²SCAN relaxation of a bulk crystal, in VASP, 2 runs (1 atoms): 14 to 28 s each on 16 vCPUs (AMD EPYC).", "r²SCAN bands of a bulk crystal, in VASP (1 atoms): 319 s on 16 vCPUs (AMD EPYC).", "RPBE relaxation of a bulk crystal, in VASP, 2 runs (1 atoms): 6 to 22 s each on 16 vCPUs (AMD EPYC).", "RPBE bands of a bulk crystal, in VASP (1 atoms): 39 s on 16 vCPUs (AMD EPYC).", "PBEsol bands with spin–orbit coupling of a bulk crystal, in VASP (1 atoms): 564 s on 16 vCPUs (AMD EPYC).", "PBEsol relaxation of a film, in VASP, 3 runs (22 atoms): 741 to 1,921 s each on 16 vCPUs (AMD EPYC, Intel Xeon).", "PBEsol single point of a film, in VASP, 2 runs (22 atoms): 1,396 to 1,881 s each on 16 vCPUs (AMD EPYC, Intel Xeon).", "PBEsol bands of a film, in VASP (22 atoms): 3,241 s on 16 vCPUs (Intel Xeon).", "PBEsol single point of a bulk crystal, in VASP (1 atoms): 55 s on 16 vCPUs (AMD EPYC).", "r²SCAN bands of a film, in VASP (22 atoms): 5,779 s on 16 vCPUs (AMD EPYC).", "r²SCAN single point of a bulk crystal, in VASP (1 atoms): 62 s on 16 vCPUs (AMD EPYC).", "RPBE bands of a film, in VASP (22 atoms): 2,352 s on 16 vCPUs (AMD EPYC).", "RPBE single point of a bulk crystal, in VASP (1 atoms): 46 s on 16 vCPUs (AMD EPYC).", "PBEsol bands with spin–orbit coupling of a film, in VASP (22 atoms): 10,502 s on 16 vCPUs (Intel Xeon)."]}